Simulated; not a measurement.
{"formula": "SmUO4", "space_group": "R-3m", "property": "relaxed structure and formation energy", "method": {"name": "r²SCAN+U (U = 1 eV on uranium)", "program": "our DFT code", "known_error": "On oxides and halides of Ce and uranium in our tests, it missed measured formation enthalpies by 0.04 eV per atom on average."}, "notes": ["A learned potential took the relaxation's first steps, and DFT finished it. No distortion of lower symmetry was looked for, except any that an order of spins or orbitals brings, so the crystal may be unstable against one.", "The values with spin–orbit coupling rest on a further run, with no atom moved and the spins started along c. All the others leave it out.", "The hull is built from a list of measured and predicted phases of these elements, in the same method. Most of those were relaxed by a learned potential and then loosely by DFT, which in a few left the potential's cell as it was.", "The energies of the metals with a U, and of O₂, F₂ and Cl₂, each have a shift that is fitted to measured formation enthalpies.", "A label such as O1 counts that element's sites, in the structure's order.", "Sm is calculated as trivalent, with its 4f electrons held in the core, so their moment and levels are left out. Its PAW file is pslibrary's, regenerated with an added f projector that was set by agreement with VASP.", "Holding 4f in the core leaves false steps in formation energy from one lanthanide to the next. In our tests against measurement, and relative to La₂O₃, the sesquioxides in plain r²SCAN are bound too weakly by 0.4 eV for each Pr, 0.25 for Nd and 0.1 for Sm, and too strongly by up to 0.1 for Tb to Er and 0.2 for Tm. Gd's and Lu's, with 4f in the valence, are 0.15 and 0.2 too weak on that scale. The steps are smaller in alloys. The energy above the hull mostly cancels these steps. A frozen 4f shell overstates the lanthanides' contraction. In our r²SCAN tests against measured cells, insulators' volumes were typically 2% too large with Pr or Nd and 1 to 2% too small with Dy to Tm, against 0.5% too large with Y, La or Lu. Sm's empty 4f level may really lie below the conduction band, and narrow the gap.", "The moments on uranium are the spins alone, without the orbital moment, which opposes the spin and is usually as large or larger. The real moments on uranium, and their order, may be quite different, or they may vanish.", "Uranium has no stable isotope, so this crystal is radioactive.", "Its gap is called direct or indirect in the zone of the magnetic cell, which is twice as large as the crystal's primitive cell and folds its bands.", "The formation energy isn't corrected for spin–orbit coupling.", "In our tests on UO₂, CeO₂ and CeF₃, the gap in r²SCAN+U was about 1 to 3 eV too narrow (against the measured gaps in Chen and Kaltsoyannis, J. Phys. Chem. C 126, 11426, 2022; Lukens et al., Chemical Science, 2023; and Itoh et al., Journal of Luminescence, 2009).", "With spin–orbit coupling a gap in r²SCAN+U is usually too narrow, so it needn't be nearer the real one than the gap without.", "Its values with spin–orbit coupling are our DFT code's without it, plus the changes that VASP finds in r²SCAN+U, since our DFT code can't add it with our PAW files that hold 4f electrons in the core.", "r²SCAN+U can choose the wrong magnetic order, or give one to a crystal that really has none."], "caution": "Some of these results are doubtful; see the notes after them.", "values": {"formation_energy_eV_per_atom": -3.768, "energy_above_hull_meV_per_atom": 0, "band_gap_eV": 1.43, "gap_is_direct": false, "least_direct_gap_eV": 1.53, "density_g_per_cm3": 9.41, "volume_Å3_per_atom": 13.31, "magnetic_order_without_4f_moments": "antiferromagnetic", "kind_of_order_is_decided_in_this_method": true, "net_moment_without_4f_moments_μB_per_formula_unit": 0.0, "band_gap_with_spin_orbit_eV": 1.14, "dimensions_of_bonding": 3, "is_polar": false, "nearest_neighbours_Å": {"U–O": 2.13, "Sm–O": 2.42}, "neighbours": {"Sm": "8 O at 2.42 Å [SmO₈ cube]", "U": "8 O (2 at 2.13 and 6 at 2.33 Å) [UO₈ cube]", "O1": "3 U at 2.33 Å and 1 Sm at 2.42 Å", "O2": "1 U at 2.13 Å and 3 Sm at 2.42 Å"}, "shortest_distances_of_other_pairs_Å": {"Sm–U": 3.78, "Sm–Sm": 3.9, "U–U": 3.9}, "lowest_mixture_of_other_formulas": [{"formula": "Sm3U2O10", "space_group": "P-1", "share_of_atoms": 0.5, "formation_energy_eV_per_atom": -3.725, "structure_is_by_analogy": true}, {"formula": "Sm2U3O10", "space_group": "C2/m", "share_of_atoms": 0.5, "formation_energy_eV_per_atom": -3.727, "structure_is_by_analogy": true}], "energy_above_that_mixture_meV_per_atom": -42}, "structure": {"cell": {"a": 3.898, "c": 18.21}, "sites": [["Sm", "3a", 0, 0, 0], ["U", "3b", 0, 0, 0.5], ["O", "6c", 0, 0, 0.133], ["O", "6c", 0, 0, 0.3828]], "relaxed_in": "r²SCAN+U (U = 1 eV on uranium)", "before_relaxation": {"source": "a calculated one from the Alexandria database", "space_group": "R-3m", "cell": {"a": 3.88, "c": 18.474}, "sites": [["Sm", "3a", 0, 0, 0], ["U", "3b", 0, 0, 0.5], ["O", "6c", 0, 0, 0.132], ["O", "6c", 0, 0, 0.3834]]}}, "notes_on_the_results": {"notes": ["Through its 8 O, Sm shares edges with 6 Sm and 6 U. Through its 8 O, U shares edges with 6 Sm and 6 U.", "The formation energy is relative to rhombohedral Sm, uranium's fitted energy and O₂'s fitted energy.", "Learned potentials relaxed some other structures of this formula and put them higher, and DFT didn't calculate them, so one may still be lower. The nearest are in space groups I4_1/amd and P4/mmm, and are estimated to lie about 35 and 40 meV per atom higher.", "The relaxed crystal is itself among the listed phases, one built by analogy with a form of LaUO₄.", "An order of the f orbitals strains the crystal by up to 1.8% and shifts atoms by up to 0.02 Å, which is averaged out in the structure that is given. Before that averaging, U has 8 O (2 at 2.13, 2 at 2.28 and 4 at 2.36 Å).", "Occupations of the f shells' natural orbitals, out of 1 for each spin, with U = 1 eV on uranium: U, majority 0.99, 0.27, 0.19, 0.11 × 2, 0.07, 0.06 and minority 0.21, 0.15, 0.11 × 2, 0.07, 0.06, 0.05. These 5f orbitals are found without spin–orbit coupling, which would mix them, so the real states are combinations of them.", "The electrons with a U may settle in several states, and this is the lowest that a search found in this cell. The orbitals with a U have less symmetry than the starting structure, and the atoms were free to follow. An order of f orbitals can distort a crystal far more here than it really does.", "In VASP's r²SCAN+U, the gap with spin–orbit coupling is 1.18 eV, against 1.47 eV without it. Its band edges weren't searched for again with spin–orbit coupling, so its gap with that may be too wide. VASP's runs for spin–orbit coupling didn't start from its filling of the orbitals, and with a U they may have ended in others."]}, "run_times": {"relaxation_and_ground_state": ["The learned potential PET-OMat, first guess at the structure, which DFT may not use (6 atoms): 10 s on 4 vCPUs (AMD EPYC).", "Our DFT code, r²SCAN+U single point, 20 runs: from 11 s to 2.2 min (both of those: 6 atoms, 108 k-points, spin-polarised) on 4 vCPUs (Intel Xeon), summing to 15 min.", "Our DFT code, r²SCAN+U single point, 3 runs (spin-polarised, light settings): from 24 s to 30 s (both of those: 12 atoms, 96 k-points) on 16 vCPUs (Intel Xeon), summing to 80 s.", "Our DFT code, r²SCAN+U search for the lowest filling of the orbitals, 3 runs (spin-polarised, light settings): from 9 s (6 atoms, 32 k-points) to 41 s (12 atoms, 16 k-points) on 4 vCPUs (Intel Xeon), summing to 83 s.", "Our DFT code, r²SCAN+U relaxation (6 atoms, 256 k-points, spin-polarised, 10 steps): 4.6 min on 4 vCPUs (Intel Xeon).", "Our DFT code, r²SCAN+U relaxation, 5 runs (spin-polarised): from 36 s (6 atoms, 240 k-points, 4 steps) to 4.1 min (12 atoms, 256 k-points, 6 steps) on 16 vCPUs (Intel Xeon), summing to 8.3 min.", "Our DFT code, r²SCAN+U single point with band energies, 2 runs (12 atoms, 256 k-points, spin-polarised): 52 s (bands at 38 k-points) and 92 s (bands at 215 k-points) on 16 vCPUs (Intel Xeon)."]}}